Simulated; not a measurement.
{"formula": "CsK(ClO4)2", "space_group": "R-3m", "property": "band gap", "method": {"name": "HSE06, without phonons or spin–orbit coupling, but for the values that name the coupling", "program": "dft"}, "notes": ["HSE06's band edges were sought on its k-mesh, at points where the ground state's bands lie at or near their edges, and where its own levels pointed to a narrower gap. So a place that symmetry doesn't fix is usually taken from those bands, and is only rough.", "Coordinates of k are in the reciprocal axes of the conventional cell."], "structure": {"cell": {"a": 5.724, "c": 21.769}, "sites": [["Cs", "3a", 0, 0, 0], ["K", "3b", 0, 0, 0.5], ["Cl", "6c", 0, 0, 0.2342], ["O", "6c", 0, 0, 0.1678], ["O", "18h", 0.1377, 0.8623, 0.2569]], "relaxed_in": "r²SCAN", "starting_structure": "a calculated one from the Materials Project"}, "values": {"band_gap_eV": 7.88, "gap_type": "indirect, but nearly direct", "valence_top_at": "near k = (0.14, 0, 0)", "conduction_bottom_at": "Γ", "least_direct_gap_eV": 7.89, "least_direct_gap_at": "Γ", "band_gap_with_spin_orbit_eV": 7.87}, "ground_state": {"method": "r²SCAN", "program": "dft", "energy_above_hull_meV_per_atom": 21, "band_gap_eV": 6.68, "magnetic_order": "none"}, "notes_on_the_results": {"notes": ["At their nearest, the two edges' k-points lie 0.18 Å⁻¹ apart.", "The gap with spin–orbit coupling is HSE06's, less the 0.01 eV that the coupling takes from the gap in r²SCAN on this structure."], "on_the_method": {"known_error": "In our tests on 19 crystals other than halides to which it gave over 6 eV, HSE06 missed the measured gap, mostly an edge of absorption, by 0.65 eV on average, and was usually too narrow."}}, "run_times": {"this_property": ["HSE06 single point with band energies (12 atoms, 25 k-points, bands at 4 k-points): 9 s on 16 vCPUs (AMD EPYC).", "r²SCAN+SOC single point with band energies (12 atoms, 4×4×4 k-mesh, with a search for the band edges over many further k-points): 6 s on 16 vCPUs (AMD EPYC).", "Together these used 4.0 vCPU-minutes.", "Of these, the runs added for a study of the band edges with spin–orbit coupling (methods run: r²SCAN+SOC) used 96 vCPU-seconds.", "A calculation may also rest on runs that weren't added for it."]}}